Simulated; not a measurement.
{"formula": "Gd2Mo3O12", "space_group": "P-42_1m", "property": "magnetic ground state among collinear orders", "method": {"name": "r²SCAN", "program": "dft", "known_error": "On compounds whose moments are Gd's in our tests, it told rightly whether a magnet has a net moment or is an antiferromagnet in 74 of 88, and gave a net moment to 14 of the 68 antiferromagnets."}, "notes": ["The moments are spins alone, and a site's is that within a sphere whose radius is about 0.4 of its atom's shortest bond.", "A real form can lie above another if it is made at high pressure or temperature. DFT can also misrank two forms, as r²SCAN puts rutile above anatase, and hcp Co above bcc.", "In a wide-gap oxide of Ti, V, Nb, Ta, Mo or W, the gap in r²SCAN is typically 0 to 15% below the measured edge of absorption, by our tests."], "caution": "Some of these results are doubtful; see the notes after them.", "structure": {"cell": {"a": 7.436, "c": 10.67}, "sites": [["Gd", "4e", 0.1874, 0.6874, 0.2616], ["Mo", "2a", 0, 0, 0], ["Mo", "4e", 0.2075, 0.7075, 0.6445], ["O", "4e", 0.1952, 0.6952, 0.4807], ["O", "4e", 0.3725, 0.8725, 0.6899], ["O", "8f", 0.0021, 0.2255, 0.7038], ["O", "8f", 0.0404, 0.8113, 0.0958]], "relaxed_in": "r²SCAN", "starting_structure": "a calculated one from the Materials Project"}, "values": {"magnetic_order": "antiferromagnetic", "kind_of_order_is_decided_in_this_method": false, "net_moment_μB_per_formula_unit": 0.0, "site_moments_μB": {"Gd": [6.86, -6.86]}, "list_of_orders": [{"order": "spins opposed in all of the Gd–Gd pairs at 3.94 Å, none at 5.42 Å, half at 6.37 Å and half at 6.77 Å", "energy_meV_per_magnetic_atom": -0.1}, {"order": "the ground state's order (spins opposed in all of the Gd–Gd pairs at 3.94 Å, all at 5.42 Å, half at 6.37 Å and half at 6.77 Å)", "energy_meV_per_magnetic_atom": -0.1}, {"order": "spins opposed in half of the Gd–Gd pairs at 3.94 Å, half at 5.42 Å, half at 6.37 Å and half at 6.77 Å", "energy_meV_per_magnetic_atom": -0.1}, {"order": "spins opposed in none of the Gd–Gd pairs at 3.94 Å, all at 5.42 Å, half at 6.37 Å and half at 6.77 Å", "energy_meV_per_magnetic_atom": -0.1}, {"order": "parallel spins", "energy_meV_per_magnetic_atom": 0}]}, "ground_state": {"method": "r²SCAN", "program": "dft", "energy_above_hull_meV_per_atom": 10}, "notes_on_the_results": {"notes": ["By their coarse meshes of k-points, the list's energies can be several meV off.", "The lowest orders that were compared lie within 1 meV per magnetic atom of each other, so in this method the crystal would order only below about 10 K, if at all, unless other pairs of spins couple more strongly.", "The crystal lies 10 meV per atom above another structure of this formula, a measured one (COD 4002087) in space group C2/c.", "The magnetic order is undecided, since the lowest states are too close to rank with confidence. One of them has a net moment of 7.0 μB per formula unit, and the values are for another. Spins are opposed in all of the Gd–Gd pairs at 3.94 Å and in all at 5.42 Å. The spins form alternating (101) layers, 2.3 to 3.8 Å apart.", "This is the lowest state found from eight collinear starts. The list's distances and energies, per Gd, are from rougher runs with fewer k-points, on the structure relaxed from parallel spins. With the full k-points, and relaxed only where that promised a gain, this state lies 0.1 meV per Gd below parallel spins. In the rougher runs, an opposed order at 0.0 meV per Gd has a gap in r²SCAN that is 0.05 eV wider than parallel spins'. The list leaves out further states, from 0.0 up."]}}